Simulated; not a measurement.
{"formula": "FeOCl", "space_group": "Pmmn", "property": "relaxed structure and ground state", "method": {"name": "PBE", "program": "VASP 6.6.1", "in_general": "The crystal is relaxed with density functional theory in VASP, a plane-wave PAW code, using PBE, a GGA functional, with spin. DFT starts from a learned potential's guess (PET-MAD or PET-OMat) where that lies near the starting structure, and from the starting structure too where the guess goes far. A few collinear magnetic orders are tried wherever a moment survives, and the relaxation keeps the starting symmetry unless such an order lowers it. All this is at 0 K, for perfectly ordered crystals, without zero-point energy, spin–orbit coupling, a Hubbard U or long-range dispersion forces. VASP gives the energies, forces and stresses, and our own optimiser moves the atoms and the cell, with the stress corrected for the finite cutoff."}, "values": {"volume_Å3_per_atom": 18.37, "density_g_per_cm3": 3.23, "formation_energy_eV_per_atom": -1.048, "band_gap_eV": 0.31, "least_direct_gap_eV": 0.46, "magnetic_order": "antiferromagnetic", "net_spin_moment_μB_per_formula_unit": 0.0, "largest_atomic_spin_moment_μB": 3.42}, "structure": {"origin_choice": 2, "cell": {"a": 3.376, "b": 3.698, "c": 8.831}, "sites": [["Fe", "2a", 0.25, 0.25, 0.1073], ["O", "2b", 0.25, 0.75, 0.0455], ["Cl", "2b", 0.25, 0.75, 0.7043]], "relaxed_in": "PBE", "starting_structure": "a measured one from the Crystallography Open Database", "before_relaxation": {"space_group": "Pmmn", "origin_choice": 2, "cell": {"a": 3.302, "b": 3.78, "c": 7.917}, "sites": [["Fe", "2a", 0.25, 0.25, 0.1157], ["O", "2b", 0.25, 0.75, 0.0483], ["Cl", "2b", 0.25, 0.75, 0.67]]}}, "measured": ["Measured at an unlisted temperature: a = 3.302 Å, b = 3.780 Å and c = 7.917 Å (Lind, Acta Crystallographica B 26, 1058, 1970; COD 2106381). The relaxed volume is 11.6% larger. In the measured cell, the relaxed fractional coordinates put every atom within 0.28 Å of its measured place."], "notes_on_the_results": {"notes": ["Relaxed FeOCl: space group Pmmn, 6 atoms in the primitive cell, 18.37 Å³ per atom, 3.23 g/cm³", "Neighbours: Fe has 4 O (2 at 1.93 and 2 at 2.16 Å, the nearest two 147° apart) and 2 Cl at 2.37 Å [FeO₄Cl₂ octahedron, uneven bonds, angles 80 to 103°]. O has 4 Fe (2 at 1.93 and 2 at 2.16 Å, the nearest two 147° apart). Cl has 2 Fe at 2.37 Å (91° apart). The shortest Fe–Fe distance is 3.14 Å.", "The strongest bonds, judged by their lengths, form layers, and the shortest contact between those is Cl–Cl at 4.39 Å.", "Formation energy: −1.048 eV per atom, from ferromagnetic bcc Fe (space group Im-3m), O₂ molecules and Cl₂ molecules.", "Magnetism: antiferromagnetic, with no net moment. Spins are opposed in half of the Fe–Fe pairs at 3.14 Å and in all at 3.38 Å. The spins form alternating (110) layers, 2.5 Å apart. The pairs that O bridges at over 140° are Fe–O–Fe at 3.70 Å (147°), all opposed. The moments within atomic spheres, whose radii are about 0.4 of each atom's shortest bond and so grow with it, are Fe ±3.42 μB.", "This is the lowest state found from 14 collinear starts. On the structure relaxed from parallel spins, rougher runs with fewer k-points give the states these energies in meV per Fe, by the share of Fe–Fe pairs that are opposed: this order (half at 3.10 Å, all at 3.30 Å, all at 3.80 Å and half at 7.60 Å), −290; half at 3.10 Å, none at 3.30 Å, all at 3.80 Å and half at 7.60 Å, −268; 1/4 at 3.10 Å, half at 3.30 Å, half at 3.80 Å and 3/4 at 7.60 Å, −165; half at 3.10 Å, all at 3.30 Å, none at 3.80 Å and half at 7.60 Å, −116; parallel, 0. With each relaxed and with the full k-points, this state lies 317 meV per Fe below parallel spins. The list leaves out further states, from −93 up. In the list, the states at −116 and 0 are metals.", "This order strains the crystal by up to 0.9%, which is averaged out in the structure above.", "Band gap (PBE): 0.31 eV, indirect. The least direct gap is 0.46 eV. That is in the zone of the magnetic cell, which is twice as large as the crystal's primitive cell and folds its bands."]}, "run_times": {"this_calculation": ["VASP, PBE single point, 18 runs (light settings): from 20 s (6 atoms, 120 k-points) to 98 s (12 atoms, 64 k-points, spin-polarised) on 16 vCPUs, summing to 18 min.", "VASP, PBE single point (24 atoms, 32 k-points, spin-polarised, light settings): 3.1 min on 32 vCPUs (AMD EPYC).", "The learned potential PET-OMat, finite-difference Hessian to precondition DFT's relaxation, 8 runs: from 7 s (6 atoms) to 11 s (12 atoms) on 4 vCPUs (AMD EPYC), summing to 72 s.", "VASP, PBE relaxation, 8 runs (spin-polarised): from 5.3 min (6 atoms, 168 k-points, 9 steps) to 20 min (12 atoms, 96 k-points, 6 steps) on 16 vCPUs, summing to 88 min.", "VASP, PBE single point with band energies (12 atoms, 96 k-points, bands at 285 k-points, spin-polarised): 19 min on 16 vCPUs (AMD EPYC).", "Together these used 35 vCPU-hours."]}}